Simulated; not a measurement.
{"fragment": "SiH", "formula": "SiH", "face": "Ni(111)", "about": "Part of a network of reactions for the thermal atomic layer deposition of Ni on itself. The slab was cut from the crystal at rev-vdW-DF2's lattice (a = 3.497 Å), and is 6.1 Å thick, with its lowest 50% of atoms held. It's a magnet in rev-vdW-DF2, with up to 0.7 μB on an atom, and the learned potentials that proposed its structures take no spin. In rev-vdW-DF2's tests of this slab with Cl, CO and an adatom, a finer k-mesh than the energies' moved an energy of adsorption by up to 0.01 eV (0.8%), a wider cell (where the site was the same) by 0.007 eV (0.4%), and more held layers by 0.01 eV (0.6%), where the percentages are of those energies' mean size. r²SCAN+rVV10 makes the clean slab a stronger magnet than rev-vdW-DF2 does (0.81 μB an atom against 0.65), and can stand apart on it: counted from CH₄ and H₂, it puts a C atom 0.48 eV higher, against at most 0.13 on the pure metals without spin.", "method": "Plane-wave PAW DFT. rev-vdW-DF2 made the structures and vibrations, from starts that learned potentials proposed, and r²SCAN+rVV10, optB88-vdW and RPBE are single points on those structures. optB88-vdW is close kin to rev-vdW-DF2, so their agreement shows little, and RPBE has no dispersion, so it binds large fragments too weakly. A star marks what is adsorbed. Each fragment is alone in its cell on a clean face, where a film that grows is crowded and rough. Energies are electronic, with no zero-point energy unless they say so. The slab is Ni64, with its lowest 32 atoms held, in a cell of 0.85 nm² by 22.5 Å, with a dipole correction. Its k-mesh is 2×2 shifted for structures and 3×3 shifted for energies, which are extrapolated from a Gaussian smearing of 0.2 eV. Each energy had a search for lower electronic states. rev-vdW-DF2's also tested for a magnet, and the other methods have spin only where it found one. Free molecules and solids were relaxed in rev-vdW-DF2 too, in cells and meshes of their own, and each method has one cutoff for them and the slab. Atoms count as bonded within 1.22 times the sum of their covalent radii plus 0.1 Å, and hollows of different stacking aren't told apart. Wavenumbers are with the slab held still, so by the reduced mass the stretch of a bond to one of its atoms is too low, by up to about half where that atom is much the lighter.", "search": "The learned potential PET-MAD relaxed 32 starts, which were made by docking it at random sites. It then tried 16 changes to the lowest. Another learned potential relaxed 48 more starts. DFT relaxed 2 of the proposed structures.", "known_errors": ["Against 9 binding energies of H, O and small molecules on Ru, Rh and Ir, derived from measurements, the mean absolute error was 0.33 eV (29% of the mean size) in rev-vdW-DF2, 0.49 (43%) in r²SCAN+rVV10, 0.33 (29%) in optB88-vdW and 0.29 (25%) in RPBE. In rev-vdW-DF2, all of them were too strong. RPBE's error is mostly that of NH₃ and two alkanes, which it binds too weakly or not at all. In rev-vdW-DF2, 7 differences between them of over 0.2 eV (0.61 on average) were 25% off, and 100% had the right sign. So rev-vdW-DF2 missed our pass mark (0.2 eV and 25%, with differences under 50% off and 85% right in sign). Trends between faces are barely tested. No measured case had a halogen, a precursor or a large ligand, or was on Mo or a compound.", "A random 75 early fragments were searched again, about three times as hard and from another seed. In rev-vdW-DF2 that found a state over 0.1 eV lower (3% of a mean formation energy) in 6 of them, by at most 0.8 eV. The larger ones among them had had about 50 to 65 starts on PET-MAD, where later ones have 112."], "first_starts_that_became_something_else_on_PET-MAD": {"H* + Si*": 21}, "formation_energy_eV": {"reaction": "SiH4(g) → SiH* + 1.5 H2(g)", "rev-vdW-DF2": -1.22, "r²SCAN+rVV10": -1.13, "optB88-vdW": -1.12, "RPBE": -0.75, "range": "0.47 eV, 45% of their mean size (0.10 eV without RPBE)", "signs": "agree"}, "in_rev-vdW-DF2": {"bonded": "Si to 3 Ni", "bonds_to_the_slab_Å": {"Si1–Ni(s)": [2.19, 2.19, 2.19]}, "own_bonds_Å": {"Si1–H2": 1.5}, "bader_charge_e": 0.57, "bader_charges_e": {"Si1": 1.18, "H2": -0.61}, "work_function_eV": {"clean": 5.33, "with_it": 5.06}, "d_band_centre_of_the_bonded_atoms_when_clean_eV": -1.46, "moment_of_the_cell_μB": {"clean": 41.45, "with_it": 40.02}, "largest_move_of_a_slab_atom_Å": 0.07, "wavenumbers_cm-1": "188 191 380 446 451 2093", "structure_Å": "Si1 0.00 0.00 1.63; H2 0.00 0.00 3.13; Ni(s) -1.29 -0.75 0.02; Ni(s) 1.29 -0.75 0.03; Ni(s) 0.00 1.49 0.02"}, "run_times": ["a search for a fragment's poses with the learned potential PET-MAD (66 atoms): 96 s on 16 vCPUs (AMD EPYC).", "relaxations with a learned potential, and not DFT (66 atoms): 6 s on one shared H100.", "rev-vdW-DF2 relaxation of a slab, 3 runs (64 to 66 atoms): 78 to 175 s each on 16 vCPUs (AMD EPYC, Intel Xeon).", "rev-vdW-DF2 single point on a slab, with a search for lower electronic states, 3 runs (64 to 66 atoms): 115 to 168 s each on 16 vCPUs (AMD EPYC, Intel Xeon).", "r²SCAN+rVV10 single point on a slab, with a search for lower electronic states, 2 runs (64 to 66 atoms): 501 to 550 s each on 16 vCPUs (AMD EPYC, Intel Xeon).", "optB88-vdW single point on a slab, with a search for lower electronic states, 2 runs (64 to 66 atoms): 158 to 266 s each on 16 vCPUs (AMD EPYC).", "RPBE single point on a slab, with a search for lower electronic states, 2 runs (64 to 66 atoms): 224 to 316 s each on 16 vCPUs (AMD EPYC, Intel Xeon).", "rev-vdW-DF2 force constants of an adsorbate by finite differences in the DFT code (66 atoms): 250 s on 16 vCPUs (AMD EPYC)."]}